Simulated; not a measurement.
{"formula": "FrTlMnCl4", "space_group": "P2_1/m", "property": "electric field gradients and quadrupole couplings", "method": {"name": "r²SCAN+U+rVV10 (U = 1.7 eV on Mn)", "program": "dft", "known_error": "In our tests on 74 crystals, none a known magnet or with a U, 83 quadrupole couplings lay typically 10% from the measured ones, but small ones can be far off, and in four salts with nearly degenerate d orbitals Fe's Mössbauer splittings were mostly 1.6 to 3 times too large."}, "notes": ["The gradients are for atoms at rest. Vzz is the tensor's principal value of largest size. A coupling is the size of eQVzz/h, for the isotope's tabulated quadrupole moment Q (Stone, IAEA, INDC(NDS)-0833, 2021). A site's number counts its element's sites in the structure's order.", "Spin–orbit coupling is left out, which can move the gradients at and beside Tl. In our tests it moved some heavy elements' by next to nothing, and Bi's in Bi₂Se₃ by over half.", "We haven't compared a gradient at Fr and Tl with measurement, so the known error doesn't cover it.", "The gradients are those of the magnetic state, whose order, uneven filling of the orbitals or slight distortion can give a site a gradient or an asymmetry that the structure's symmetry forbids. Where it makes a site's atoms differ, the largest is given. An NQR line leaves out the hyperfine field of that order, which would split it.", "The remaining notes are on the crystal's structure and ground state.", "Nearly all the compounds of Fr from which the hull is built are copies of like elements' compounds, so a missing competing phase is likelier than usual.", "In our tests on five chlorides and bromides, the gap in r²SCAN with a U was up to 1.5 eV too narrow.", "With spin–orbit coupling a gap in r²SCAN+U+rVV10 is usually too narrow, so it needn't be nearer the real one than the gap without.", "r²SCAN+U+rVV10 can choose the wrong magnetic order, or give one to a crystal that really has none."], "caution": "The crystal's structure or ground state is in some doubt; see the notes after the results.", "structure": {"cell": {"a": 6.395, "b": 7.236, "c": 10.335, "beta": 114.18}, "sites": [["Fr", "2e", 0.1553, 0.25, 0.4061], ["Tl", "2e", 0.3239, 0.25, 0.9834], ["Mn", "2e", 0.6742, 0.25, 0.7912], ["Cl", "2e", 0.8815, 0.25, 0.0412], ["Cl", "2e", 0.8893, 0.25, 0.6555], ["Cl", "4f", 0.5612, 0.4861, 0.2637]], "relaxed_in": "r²SCAN+U+rVV10 (U = 1.7 eV on Mn)", "starting_structure": "a guess, made by putting other elements into another crystal's structure, with its cell estimated from like compounds, by learned potentials and a fit to DFT's volumes"}, "values": {"sites": {"Fr": {"Vzz_1e21_V_per_m2": 7.05, "asymmetry": 0.48}, "Tl": {"Vzz_1e21_V_per_m2": 7.69, "asymmetry": 0.51}, "Mn": {"Vzz_1e21_V_per_m2": 1.32, "asymmetry": 0.78, "isotope": "55Mn", "quadrupole_coupling_size_MHz": 10.6, "highest_NQR_line_MHz": 2.9}, "Cl1": {"Vzz_1e21_V_per_m2": 4.68, "asymmetry": 0.66, "Vzz_axis": "towards a neighbouring Mn", "isotope": "35Cl", "quadrupole_coupling_size_MHz": 9.24, "highest_NQR_line_MHz": 4.94}, "Cl2": {"Vzz_1e21_V_per_m2": 6.42, "asymmetry": 0.1, "Vzz_axis": "towards a neighbouring Mn", "isotope": "35Cl", "quadrupole_coupling_size_MHz": 12.7, "highest_NQR_line_MHz": 6.35}, "Cl3": {"Vzz_1e21_V_per_m2": 4.98, "asymmetry": 0.6, "Vzz_axis": "towards a neighbouring Mn", "isotope": "35Cl", "quadrupole_coupling_size_MHz": 9.84, "highest_NQR_line_MHz": 5.2}}}, "ground_state": {"method": "r²SCAN+U+rVV10", "program": "dft", "energy_above_hull_meV_per_atom": 53, "magnetic_order": "antiferromagnetic"}, "notes_on_the_results": {"notes": ["By Löwdin's projections, Cl1's p orbital along the axis of Vzz holds 1.84 electrons, and the two across it 1.87 each on average; Cl2's p orbital along the axis of Vzz holds 1.83 electrons, and the two across it 1.92 each on average; Cl3's p orbital along the axis of Vzz holds 1.83 electrons, and the two across it 1.89 each on average. These counts move charge from anions to cations, so they compare only between sites with like neighbours, and to about 0.03 electron. In our tests an imbalance of under 0.2 electron followed the gradient poorly.", "The remaining notes are on the crystal's structure and ground state.", "The crystal's relaxation moved far from the starting structure."]}, "run_times": {"this_property": ["r²SCAN+U+rVV10 single point with electric field gradients (14 atoms, 90 k-points, spin-polarised): 2.0 min on 16 vCPUs (Intel Xeon).", "r²SCAN+U+rVV10 single point (14 atoms, 90 k-points, spin-polarised): 2.4 min on 16 vCPUs (Intel Xeon).", "Together these used 69 vCPU-minutes."]}}